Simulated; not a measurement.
{"material": "amorphous Ge₅₀Se₃₁Te₁₉", "family": "selector and phase-change alloys", "design": {"base": "Ge", "second": "Se", "second_percent": 31, "third": "Te", "third_percent": 19, "fourth": null, "fourth_percent": 0}, "nominal_atomic_percent": {"Ge": 50.0, "Se": 31.0, "Te": 19.0}, "method": "One cell of this glass, which learned potentials quenched from the melt and DFT then relaxed. One cell's values scatter about the glass's. The melts were cooled under a load, which was chosen to bring six trial glasses near their measured densities. So fast a quench leaves more disorder than a real glass has, and the composition may really crystallise or unmix. VASP then calculated the cells in r²SCAN+rVV10 at one k-point, without spin. A cell counts as relaxed if no force is over 0.15 eV/Å. A learned potential proposes how the ions follow a strain or a field, and directions in which it slides are pinned. That can leave one cell's modulus a fifth too high. The moduli are Voigt's averages, an upper bound. Neighbours are counted within 0.4 Å of the sum of their covalent radii but not across four-membered rings, and their means are over the atoms. The mean bond length averages each kind of bond's median. The formation energy is from the elements' crystals and molecules, whose runs had their own cutoff and k-meshes, with no correction. The electrons' responses are plain r²SCAN's. The spectrum is of independent electrons on a finer mesh, with the empty bands raised by HSE06's shift. Tauc's line is fitted where α is 100,000 to 400,000 per cm. The index is at 1550 nm, from that spectrum alone. The index leaves out the defects' absorption, below the Tauc gap or under 0.25 eV in r²SCAN. A nearly gapless cell's index can be a fifth from the others'.", "check_against_measurements": {"summary": "Against measurements on chalcogenide films and glasses, this method's mean error, and its root-mean-square error in a change, were: density 3% low and 4% (32 cases, and 1 with no value); Young's modulus 14% low and 20% (32 cases); index 7% high and 11% (18 cases); dielectric constant κ 4% high and 24% (8 cases, and 2 with no value); Tauc gap 22% low and 29% (27 cases). Over amorphous materials of all sorts, they were 1% high and 2% for 50 bond lengths, and 1% high and 13% for 53 coordination numbers. Between like materials the Tauc gap did no better than predicting no change. There were too few cases to judge dielectric constant κ. No formation energy or thermal conductivity was compared.", "properties": {"density": {"bar": "met", "least_change_taken_as_resolved": "10%"}, "Young's modulus": {"bar": "missed, with an error in a change of 20%, against a bar of 13% and 44% for predicting no change", "least_change_taken_as_resolved": "22%"}, "refractive index": {"bar": "missed, with an error in a change of 11%, against a bar of 3.5% and 22% for predicting no change", "least_change_taken_as_resolved": "13%"}, "mean bond length": {"bar": "missed, with an error in a change of 2.7% among films, against a bar of 2% and 22% for predicting no change", "least_change_taken_as_resolved": "4%"}, "mean coordination number": {"bar": "missed, with an error in a change of 13% (15% among films), against a bar of 10% and 69% for predicting no change", "least_change_taken_as_resolved": "17%"}}, "failed": {"Tauc gap, between like materials": "an error in a change of 29%, against a bar of 9% and 24% for predicting no change"}}, "atoms_in_the_cell": {"Ge": 50, "Se": 31, "Te": 19}, "density_g_per_cm3": 5.145, "youngs_modulus_gpa": 31.23, "mean_coordination": 3.06, "mean_bond_length_angstrom": 2.619, "formation_energy_ev_per_atom": -0.042, "static_dielectric_constant": 30.352, "refractive_index": 4.358, "tauc_gap_ev": 0.511, "bulk_modulus_gpa": 24.196, "shear_modulus_gpa": 12.153, "electronic_dielectric_constant": 15.246, "hse06_gap_between_levels_at_gamma_ev": 0.905, "failures": [], "structure_from_the_learned_potential": {"cubic_cell_side_angstrom": 13.957, "positions_angstrom": {"Ge": [[10.077, 7.679, 5.397], [9.171, 1.865, 2.458], [1.616, 11.502, 4.457], [4.453, 8.497, 5.292], [5.606, 0.465, 12.49], [8.762, 11.507, 13.06], [11.937, 13.832, 3.273], [0.791, 6.912, 11.215], [3.977, 4.937, 10.019], [9.517, 10.867, 7.486], [4.991, 13.243, 5.484], [1.364, 6.09, 3.443], [11.918, 13.687, 13.312], [1.222, 0.732, 11.655], [6.64, 4.026, 0.856], [0.558, 4.94, 7.454], [13.054, 12.477, 7.067], [3.966, 6.105, 7.815], [9.649, 7.675, 9.37], [6.944, 2.491, 3.578], [4.493, 12.98, 10.526], [10.673, 7.669, 11.72], [12.414, 3.236, 2.074], [6.49, 5.781, 7.335], [10.409, 5.309, 6.287], [4.537, 9.925, 1.368], [7.501, 8.419, 2.792], [11.201, 9.339, 1.038], [8.283, 12.442, 3.531], [11.455, 7.007, 1.908], [12.129, 0.002, 9.256], [2.816, 2.066, 7.435], [7.045, 7.71, 12.565], [9.378, 2.712, 11.787], [12.947, 5.386, 0.619], [5.598, 5.693, 11.741], [3.284, 6.252, 13.358], [3.492, 10.636, 10.777], [6.054, 11.928, 1.874], [7.005, 10.126, 7.748], [12.816, 4.381, 5.639], [11.688, 10.119, 4.298], [3.669, 1.714, 1.897], [3.722, 5.038, 3.278], [1.426, 12.265, 0.251], [2.89, 8.399, 7.49], [13.038, 2.141, 6.749], [9.155, 3.533, 9.152], [8.263, 0.421, 9.264], [1.316, 11.986, 8.226]], "Se": [[9.112, 6.693, 13.266], [9.702, 13.564, 1.767], [8.925, 10.092, 1.383], [10.957, 1.5, 7.682], [0.393, 3.748, 3.784], [1.292, 10.251, 9.88], [11.734, 9.617, 12.697], [2.978, 0.001, 13.268], [0.531, 6.935, 8.732], [2.739, 4.587, 6.401], [4.057, 4.444, 0.896], [7.606, 7.761, 6.522], [11.031, 2.172, 4.042], [6.223, 12.044, 13.363], [4.204, 2.806, 4.156], [13.705, 10.354, 5.746], [0.124, 0.276, 5.622], [6.469, 3.577, 12.425], [10.952, 5.33, 8.696], [12.64, 10.92, 2.109], [6.163, 1.538, 1.31], [2.066, 4.735, 11.583], [2.995, 11.398, 6.569], [5.501, 6.452, 4.226], [2.426, 13.827, 9.414], [1.063, 6.674, 0.997], [5.886, 7.899, 0.85], [8.217, 0.516, 11.786], [13.895, 12.564, 12.145], [7.298, 0.391, 4.893], [0.572, 2.807, 8.676]], "Te": [[8.09, 3.826, 6.417], [4.777, 8.772, 9.432], [13.577, 0.951, 1.231], [12.757, 7.372, 4.137], [6.205, 10.694, 5.144], [4.719, 2.562, 9.324], [9.915, 3.383, 0.422], [2.738, 9.124, 3.303], [10.013, 12.315, 9.683], [3.847, 13.064, 2.874], [6.129, 12.84, 8.46], [7.864, 9.763, 11.092], [7.481, 5.708, 9.808], [11.426, 9.098, 7.856], [9.17, 6.233, 2.971], [11.936, 1.718, 11.457], [2.767, 9.89, 13.278], [10.395, 12.381, 5.47], [12.427, 5.616, 11.938]]}}, "structure_relaxed_by_dft": {"cubic_cell_side_angstrom": 14.001, "positions_angstrom": {"Ge": [[10.273, 7.79, 5.342], [9.234, 1.98, 2.337], [1.633, 11.636, 4.236], [4.474, 8.469, 5.288], [6.038, 0.552, 12.846], [8.79, 11.506, 13.379], [12.142, 13.921, 3.268], [0.695, 7.232, 10.99], [3.998, 5.06, 10.083], [9.491, 10.854, 7.489], [5.043, 13.136, 5.938], [1.469, 6.057, 3.413], [11.945, 13.978, 13.37], [1.21, 0.667, 11.912], [6.625, 4.189, 0.781], [0.626, 4.958, 7.324], [13.016, 12.514, 6.942], [4.079, 6.072, 7.805], [9.045, 8.575, 9.629], [7.034, 2.664, 3.679], [4.283, 13.053, 10.862], [10.533, 7.838, 11.63], [12.584, 3.284, 2.137], [6.656, 5.873, 7.378], [10.482, 5.374, 6.273], [4.407, 10.049, 1.2], [7.484, 8.367, 2.832], [11.274, 9.203, 0.977], [8.342, 12.821, 3.536], [11.532, 6.838, 1.881], [12.24, 13.951, 9.366], [2.773, 1.93, 7.678], [6.977, 7.677, 12.868], [9.396, 2.943, 11.754], [12.959, 5.247, 0.373], [5.944, 5.837, 11.465], [3.148, 6.344, 13.476], [3.147, 10.684, 10.869], [6.331, 11.55, 2.469], [7.074, 9.842, 7.87], [12.889, 4.523, 5.502], [11.653, 10.148, 4.257], [3.807, 1.519, 1.928], [3.746, 4.926, 3.155], [1.172, 12.066, 0.239], [2.852, 8.298, 7.58], [12.997, 2.229, 6.683], [9.576, 3.121, 8.795], [8.22, 0.319, 9.448], [1.212, 12.098, 8.117]], "Se": [[9.128, 6.71, 13.273], [9.822, 13.667, 1.745], [9.016, 9.996, 1.491], [10.961, 1.267, 7.614], [0.532, 3.713, 3.818], [1.028, 10.368, 9.737], [11.695, 9.689, 12.675], [2.947, 13.575, 13.337], [0.525, 7.057, 8.437], [2.858, 4.519, 6.419], [4.026, 4.34, 0.752], [7.657, 7.724, 6.251], [11.129, 2.159, 3.981], [6.427, 12.264, 13.947], [4.301, 2.72, 4.086], [13.75, 10.515, 5.597], [0.071, 0.364, 5.575], [6.657, 3.724, 12.358], [11.276, 4.937, 8.494], [12.655, 10.831, 2.039], [6.36, 1.647, 1.235], [1.981, 5.042, 11.497], [2.912, 11.513, 6.459], [5.471, 6.346, 4.164], [2.274, 13.858, 9.435], [1.044, 6.66, 0.957], [5.771, 7.777, 0.948], [8.448, 0.592, 12.001], [13.746, 12.626, 12.177], [7.486, 0.611, 4.973], [0.515, 2.888, 8.645]], "Te": [[8.128, 3.844, 6.382], [4.411, 8.641, 9.771], [13.791, 1.064, 1.173], [12.847, 7.334, 4.134], [6.274, 10.728, 5.352], [4.459, 2.538, 9.746], [10.122, 3.498, 0.348], [2.739, 9.181, 3.307], [10.039, 12.286, 9.733], [4.242, 13.076, 3.181], [6.26, 12.534, 8.896], [7.358, 9.862, 11.557], [7.943, 5.933, 9.726], [11.385, 9.059, 7.777], [9.208, 6.198, 2.956], [12.016, 1.832, 11.367], [2.328, 9.703, 13.193], [10.293, 12.408, 5.378], [12.353, 5.866, 11.676]]}}, "run_times": ["melt and quench on a learned NEP in LAMMPS, and an anneal on PET-MAD-S 1.6, 6 runs (100 atoms): 806 to 1,210 s each on 4 vCPUs (AMD EPYC, Intel Xeon).", "r²SCAN+rVV10 relaxation in VASP, 6 runs (100 atoms): 446 to 2,370 s each on 16 vCPUs (AMD EPYC, Intel Xeon).", "r²SCAN response to a field in VASP, 3 runs (100 atoms): 1,545 to 2,605 s each on 16 vCPUs (AMD EPYC).", "r²SCAN+rVV10 force constants in VASP, 3 runs (100 atoms): 619 to 684 s each on 16 vCPUs (AMD EPYC, Intel Xeon).", "r²SCAN+rVV10 elastic constants in VASP, 6 runs (100 atoms): 684 to 1,253 s each on 16 vCPUs (AMD EPYC, Intel Xeon).", "HSE06 levels in VASP, 4 runs (100 atoms): 108 to 188 s each on 16 vCPUs (AMD EPYC, Intel Xeon).", "r²SCAN optical spectrum in VASP, 4 runs (100 atoms): 283 to 573 s each on 16 vCPUs (AMD EPYC, Intel Xeon).", "r²SCAN response to a field in VASP, with no result: 106 s on 16 vCPUs (AMD EPYC)."]}